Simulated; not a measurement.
{"series": "The ions of TaMe₄₋ₙClₙ, in the gas", "what_changes": "the number of Me ligands that Cl replaces, n", "about": "These values are gathered from the members' own records, and the series may have further members that aren't given here. A pair of members is compared in the methods that have both. The methods disagree on it if two put it in opposite orders, each by more than any stated margin, and it's otherwise too close to tell if one is within that margin. Signs are counted likewise. A percentage is null where the mean size is within the margin. Agreement between methods doesn't show that they're right.", "quantities": [{"quantity": "the vertical ionisation energy, in eV", "methods_and_checks": ["Single points in PySCF, in a triple-zeta basis with diffuse functions (quadruple zeta for CCSD(T)), on ωB97X-D3(BJ) structures, with a shared spin–orbit shift and, unless the value is vertical, zero-point energy. A member may never have been made. The check that follows covers only the members that are marked as within it. On 24 measured vertical ionisation energies of transition metals' compounds (d⁰ and d¹⁰ halides and oxides, metallocenes and two carbonyls), ωB97M-V is off by a mean of 0.22 eV (2.3%), which passes the limit of 5% that was set beforehand, as do its trends."], "members": [{"member": "TaMe4", "note": "TaMe4 keeps 1 imaginary mode, of up to 132i cm⁻¹, which pushing the atoms that way didn't remove.", "ωB97M-V": 6.12, "PBE0-D3(BJ)": 6.02, "r²SCAN-D4": 5.95, "B2GP-PLYP-D3(BJ)": 6.0, "CCSD(T)": 6.09}, {"member": "TaMeCl3", "ωB97M-V": 7.38, "PBE0-D3(BJ)": 7.27, "r²SCAN-D4": 7.15, "B2GP-PLYP-D3(BJ)": 7.16, "CCSD(T)": 7.24}, {"member": "TaCl4", "ωB97M-V": 7.76, "PBE0-D3(BJ)": 7.63, "r²SCAN-D4": 7.49, "B2GP-PLYP-D3(BJ)": 7.47, "CCSD(T)": 7.55}], "agreement": {"margin": 0.05, "all methods": {"on_each_member's_sign": {"agree": 3, "disagree": 0}, "on_each_pair's_order": {"agree": 3, "disagree": 0}}, "PBE0-D3(BJ) against ωB97M-V": {"on_each_member's_sign": {"agree": 3, "disagree": 0}, "on_each_pair's_order": {"agree": 3, "disagree": 0}, "mean_difference": -0.113, "mean_absolute_difference_as_percent_of_the_mean_size": 1.6, "mean_absolute_difference_in_changes_between_members_as_percent_of_their_mean_size": 1.8}, "r²SCAN-D4 against ωB97M-V": {"on_each_member's_sign": {"agree": 3, "disagree": 0}, "on_each_pair's_order": {"agree": 3, "disagree": 0}, "mean_difference": -0.223, "mean_absolute_difference_as_percent_of_the_mean_size": 3.2, "mean_absolute_difference_in_changes_between_members_as_percent_of_their_mean_size": 6.1}, "B2GP-PLYP-D3(BJ) against ωB97M-V": {"on_each_member's_sign": {"agree": 3, "disagree": 0}, "on_each_pair's_order": {"agree": 3, "disagree": 0}, "mean_difference": -0.21, "mean_absolute_difference_as_percent_of_the_mean_size": 3.0, "mean_absolute_difference_in_changes_between_members_as_percent_of_their_mean_size": 10.4}, "CCSD(T) against ωB97M-V": {"on_each_member's_sign": {"agree": 3, "disagree": 0}, "on_each_pair's_order": {"agree": 3, "disagree": 0}, "mean_difference": -0.127, "mean_absolute_difference_as_percent_of_the_mean_size": 1.8, "mean_absolute_difference_in_changes_between_members_as_percent_of_their_mean_size": 11.0}}}, {"quantity": "the adiabatic ionisation energy, in eV", "methods_and_checks": ["Single points in PySCF, in a triple-zeta basis with diffuse functions (quadruple zeta for CCSD(T)), on ωB97X-D3(BJ) structures, with a shared spin–orbit shift and, unless the value is vertical, zero-point energy. A member may never have been made. Each ion has the lowest form that any start reached. Other isomers weren't searched for, and may lie lower. The check that follows covers only the members that are marked as within it. On 23 measured adiabatic ionisation energies of transition metals' compounds (small oxides, carbonyls, Cp compounds and three monofluorides), ωB97M-V is off by a mean of 0.22 eV (2.9%), which passes the limit of 5% that was set beforehand, as do its trends."], "members": [{"member": "TaMe4", "note": "TaMe4 keeps 1 imaginary mode, of up to 132i cm⁻¹, which pushing the atoms that way didn't remove.", "ωB97M-V": 5.71, "PBE0-D3(BJ)": 5.59, "r²SCAN-D4": 5.52, "B2GP-PLYP-D3(BJ)": 5.6, "CCSD(T)": 5.74}, {"member": "TaMeCl3", "ωB97M-V": 6.89, "PBE0-D3(BJ)": 6.77, "r²SCAN-D4": 6.67, "B2GP-PLYP-D3(BJ)": 6.71, "CCSD(T)": 6.81}, {"member": "TaCl4", "ωB97M-V": 7.26, "PBE0-D3(BJ)": 7.13, "r²SCAN-D4": 7.02, "B2GP-PLYP-D3(BJ)": 7.02, "CCSD(T)": 7.13}], "agreement": {"margin": 0.05, "all methods": {"on_each_member's_sign": {"agree": 3, "disagree": 0}, "on_each_pair's_order": {"agree": 3, "disagree": 0}}, "PBE0-D3(BJ) against ωB97M-V": {"on_each_member's_sign": {"agree": 3, "disagree": 0}, "on_each_pair's_order": {"agree": 3, "disagree": 0}, "mean_difference": -0.123, "mean_absolute_difference_as_percent_of_the_mean_size": 1.9, "mean_absolute_difference_in_changes_between_members_as_percent_of_their_mean_size": 0.6}, "r²SCAN-D4 against ωB97M-V": {"on_each_member's_sign": {"agree": 3, "disagree": 0}, "on_each_pair's_order": {"agree": 3, "disagree": 0}, "mean_difference": -0.217, "mean_absolute_difference_as_percent_of_the_mean_size": 3.3, "mean_absolute_difference_in_changes_between_members_as_percent_of_their_mean_size": 3.2}, "B2GP-PLYP-D3(BJ) against ωB97M-V": {"on_each_member's_sign": {"agree": 3, "disagree": 0}, "on_each_pair's_order": {"agree": 3, "disagree": 0}, "mean_difference": -0.177, "mean_absolute_difference_as_percent_of_the_mean_size": 2.7, "mean_absolute_difference_in_changes_between_members_as_percent_of_their_mean_size": 8.4}, "CCSD(T) against ωB97M-V": {"on_each_member's_sign": {"agree": 3, "disagree": 0}, "on_each_pair's_order": {"agree": 3, "disagree": 0}, "mean_difference": -0.06, "mean_absolute_difference_as_percent_of_the_mean_size": 1.2, "mean_absolute_difference_in_changes_between_members_as_percent_of_their_mean_size": 10.3}}}, {"quantity": "the adiabatic electron affinity, in eV", "methods_and_checks": ["Single points in PySCF, in a triple-zeta basis with diffuse functions (quadruple zeta for CCSD(T)), on ωB97X-D3(BJ) structures, with a shared spin–orbit shift and, unless the value is vertical, zero-point energy. A member may never have been made. Each ion has the lowest form that any start reached. Other isomers weren't searched for, and may lie lower. The check that follows covers only the members that are marked as within it. On 36 measured adiabatic electron affinities of transition metals' compounds (mostly oxides and carbonyls, with only two halides), ωB97M-V is off by a mean of 0.20 eV (9.8%), which passes the limit of 12% that was set beforehand, as do its trends."], "members": [{"member": "TaMe4", "note": "TaMe4 keeps 1 imaginary mode, of up to 132i cm⁻¹, which pushing the atoms that way didn't remove.", "ωB97M-V": 0.19, "PBE0-D3(BJ)": 0.14, "r²SCAN-D4": 0.13, "B2GP-PLYP-D3(BJ)": 0.1, "CCSD(T)": 0.24}, {"member": "TaMeCl3", "note": "The singlet of TaMeCl3⁻ lies too close to its triplet to be sure of its spin.", "ωB97M-V": 1.47, "PBE0-D3(BJ)": 1.36, "r²SCAN-D4": 1.29, "B2GP-PLYP-D3(BJ)": 1.32, "CCSD(T)": 1.4}, {"member": "TaCl4", "note": "The singlet of TaCl4⁻ lies too close to its triplet to be sure of its spin.", "ωB97M-V": 1.92, "PBE0-D3(BJ)": 1.79, "r²SCAN-D4": 1.7, "B2GP-PLYP-D3(BJ)": 1.74, "CCSD(T)": 1.82}], "agreement": {"margin": 0.05, "all methods": {"on_each_member's_sign": {"agree": 3, "disagree": 0}, "on_each_pair's_order": {"agree": 3, "disagree": 0}}, "PBE0-D3(BJ) against ωB97M-V": {"on_each_member's_sign": {"agree": 3, "disagree": 0}, "on_each_pair's_order": {"agree": 3, "disagree": 0}, "mean_difference": -0.0967, "mean_absolute_difference_as_percent_of_the_mean_size": 8.1, "mean_absolute_difference_in_changes_between_members_as_percent_of_their_mean_size": 4.6}, "r²SCAN-D4 against ωB97M-V": {"on_each_member's_sign": {"agree": 3, "disagree": 0}, "on_each_pair's_order": {"agree": 3, "disagree": 0}, "mean_difference": -0.153, "mean_absolute_difference_as_percent_of_the_mean_size": 12.8, "mean_absolute_difference_in_changes_between_members_as_percent_of_their_mean_size": 9.2}, "B2GP-PLYP-D3(BJ) against ωB97M-V": {"on_each_member's_sign": {"agree": 3, "disagree": 0}, "on_each_pair's_order": {"agree": 3, "disagree": 0}, "mean_difference": -0.14, "mean_absolute_difference_as_percent_of_the_mean_size": 11.7, "mean_absolute_difference_in_changes_between_members_as_percent_of_their_mean_size": 5.2}, "CCSD(T) against ωB97M-V": {"on_each_member's_sign": {"agree": 3, "disagree": 0}, "on_each_pair's_order": {"agree": 3, "disagree": 0}, "mean_difference": -0.04, "mean_absolute_difference_as_percent_of_the_mean_size": 6.1, "mean_absolute_difference_in_changes_between_members_as_percent_of_their_mean_size": 8.7}}}, {"quantity": "the peak of the total cross section for ionisation by electrons, in Å²", "methods_and_checks": ["The binary-encounter-Bethe (BEB) model, on PySCF's Hartree–Fock orbitals with its threshold moved to DFT's ionisation energy, or on G₀W₀'s levels from ωB97X-D3(BJ). Both have core potentials beyond Ne. On 1 measured peak cross section of a transition metal's compound, BEB on Hartree–Fock's levels is off by 0.30 Å² (2.0%), but that is too few to judge."], "members": [{"member": "TaMe4", "note": "TaMe4 keeps 1 imaginary mode, of up to 132i cm⁻¹, which pushing the atoms that way didn't remove.", "BEB on Hartree–Fock's levels": 17.7, "BEB on G₀W₀'s levels": 20.1}, {"member": "TaMeCl3", "BEB on Hartree–Fock's levels": 16.1, "BEB on G₀W₀'s levels": 18.4}, {"member": "TaCl4", "BEB on Hartree–Fock's levels": 15.6, "BEB on G₀W₀'s levels": 18.0}], "agreement": {"BEB on G₀W₀'s levels against BEB on Hartree–Fock's levels": {"on_each_member's_sign": {"agree": 3, "disagree": 0}, "on_each_pair's_order": {"agree": 3, "disagree": 0}, "mean_difference": 2.37, "mean_absolute_difference_as_percent_of_the_mean_size": 14.4, "mean_absolute_difference_in_changes_between_members_as_percent_of_their_mean_size": 4.8}}}, {"quantity": "the mean static electronic polarisability, in Å³", "methods_and_checks": ["ωB97M-V without its VV10 term, in PySCF, with all electrons in x2c-TZVPPall and diffuse functions. The polarisability is the electronic part alone, from the dipole in small static fields. The check that follows covers only the members that are marked as within it. On 16 measured polarisabilities (of hydrides, halides, three metallocenes and OsO4), ωB97M-V is off by a mean of 0.31 Å³ (3.6%), which passes the limit of 6% that was set beforehand, as do its trends."], "members": [{"member": "TaMe4", "note": "TaMe4 keeps 1 imaginary mode, of up to 132i cm⁻¹, which pushing the atoms that way didn't remove.", "ωB97M-V": 15.1}, {"member": "TaMeCl3", "ωB97M-V": 14.7}, {"member": "TaCl4", "ωB97M-V": 14.7}]}]}